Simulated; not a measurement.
{"formula": "Na2Cu2B12O21", "space_group": "C2/c", "property": "band gap and magnetic moments under pressure", "method": {"name": "r²SCAN, from cells of slightly less and more volume with the shape and atoms relaxed, at 0 K", "program": "dft", "known_error": "In our tests of r²SCAN on nine mostly stiff crystals without moments, the gap's dE/d ln V was on average 1.0 eV from the measured one and its dE/dP 7 meV per GPa, though a soft crystal's error per GPa can be many times that, and those tests say nothing of a magnet's slopes."}, "notes": ["The remaining notes are on the crystal's structure and ground state.", "r²SCAN can choose the wrong magnetic order, or give one to a crystal that really has none."], "caution": "Some of these results are doubtful; see the notes after them.", "structure": {"cell": {"a": 23.521, "b": 4.689, "c": 17.313, "beta": 125.22}, "sites": [["Na", "8f", 0.1356, 0.0921, 0.4901], ["Cu", "8f", 0.0484, 0.01, 0.1073], ["B", "8f", 0.0152, 0.4071, 0.8275], ["B", "8f", 0.0572, 0.4424, 0.9914], ["B", "8f", 0.0869, 0.114, 0.7973], ["B", "8f", 0.1616, 0.4267, 0.1534], ["B", "8f", 0.165, 0.239, 0.2934], ["B", "8f", 0.2474, 0.4139, 0.8161], ["O", "4e", 0, 0.4258, 0.25], ["O", "8f", 0.0305, 0.4226, 0.4067], ["O", "8f", 0.0367, 0.1752, 0.9956], ["O", "8f", 0.0489, 0.2043, 0.7047], ["O", "8f", 0.0739, 0.21, 0.8593], ["O", "8f", 0.1068, 0.416, 0.572], ["O", "8f", 0.1317, 0.2458, 0.1968], ["O", "8f", 0.1424, 0.0702, 0.3347], ["O", "8f", 0.1927, 0.2285, 0.1217], ["O", "8f", 0.2103, 0.3712, 0.7217], ["O", "8f", 0.2221, 0.4044, 0.3535]], "relaxed_in": "r²SCAN", "starting_structure": "a calculated one from the Materials Project"}, "values": {"gap_slope_with_pressure_meV_per_GPa": null, "gap_slope_with_log_volume_eV": null, "least_direct_gap_slope_with_log_volume_eV": null, "log_moment_slope_with_log_volume": 0.03, "hydrostatic_bulk_modulus_GPa": 29.8}, "ground_state": {"method": "r²SCAN", "program": "dft", "energy_above_hull_meV_per_atom": 4, "band_gap_eV": 2.05, "magnetic_order": "antiferromagnetic"}, "notes_on_the_results": {"notes": ["With 2% less and more volume (steps of 0.02 in ln V), and the shape and atoms relaxed, in the same magnetic order, the pressure changes by +0.67 and −0.53 GPa, which is a bulk modulus of 29.8 GPa. Each 1% of volume changes a by 0.36%, b by 0.52% and c by 0.24%, and the angles too.", "The r²SCAN gap changes by −106 meV when squeezed and by +63 meV when stretched. Those make no single slope. The squeezed side alone gives a dE/d ln V of 5.28 eV and the stretched side 3.15, and neither counts as a result.", "The least direct gap changes by −106 meV when squeezed and by +72 meV when stretched. Those make no single slope. The squeezed side alone gives a dE/d ln V of 5.28 eV and the stretched side 3.62, and neither counts as a result.", "The integral of the spin density's size, which is 0.05 μB per atom, changes by −0.05% when squeezed and by +0.05% when stretched, so d ln m/d ln V is 0.03.", "The remaining notes are on the crystal's structure and ground state.", "Without a U, the gap in r²SCAN of a compound with moments on an open d shell can be several times too narrow."]}, "run_times": {"this_property": ["r²SCAN relaxation in a fixed cell, 9 runs (148 atoms, 30 k-points, spin-polarised): from 2.7 min (4 steps) to 16 min (7 steps) on 16 vCPUs, summing to 87 min.", "r²SCAN single point with band energies, 3 runs (148 atoms, 30 k-points, spin-polarised): from 4.1 min (bands at 28 k-points) to 6.5 min (bands at 29 k-points) on 16 vCPUs (Intel Xeon), summing to 17 min.", "Together these used 28 vCPU-hours."]}}